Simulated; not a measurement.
{"formula": "Ba4GaON3", "space_group": "Pbca", "property": "relaxed structure and formation energy", "method": {"name": "r²SCAN", "program": "dft", "known_error": "On compounds other than oxides and halides in our tests, it missed measured formation enthalpies by 0.06 eV per atom and volumes by 1.6% on average. Its competing phases and elements may have used any of our builds. Put on one zero, their energies agreed within 0.13 meV per atom in nine of ten, but about one magnetic run in fifty ended in another state."}, "notes": ["The hull is built from a list of measured and predicted phases of these elements, in the same method. Most of those were relaxed by a learned potential and then loosely by DFT, which in a few left the potential's cell as it was.", "A label such as Ba1 counts that element's sites, in the structure's order.", "The formation energy is relative to bcc Ba, α-Ga, O₂ molecules and N₂ molecules.", "Our list of phases has no other structure of this formula, so none was compared.", "The gap in r²SCAN is typically 20 to 30% too narrow, by our tests."], "values": {"formation_energy_eV_per_atom": -1.106, "energy_above_hull_meV_per_atom": 50, "cohesive_energy_eV_per_atom": 4.24, "band_gap_eV": 1.55, "gap_is_direct": true, "least_direct_gap_eV": 1.55, "density_g_per_cm3": 5.87, "volume_Å3_per_atom": 21.27, "magnetic_order": "none", "dimensions_of_bonding": 3, "is_polar": false, "nearest_neighbours_Å": {"Ga–N": 1.88, "Ba–O": 2.56, "Ba–N": 2.59}, "neighbours": {"Ba1": "3 O (1 at 2.56, 1 at 2.95 and 1 at 3.62 Å), 3 N (1 at 2.68, 1 at 2.82 and 1 at 3.21 Å), 1 Ga at 3.26 Å and 4 Ba at 3.49 to 3.64 Å [1 more O at 4.04 Å]", "Ba2": "6 N (5 at 2.72 to 2.99 and 1 at 3.45 Å) and 2 Ga at 3.22 and 3.32 Å [2 more N at 4.10 to 4.20 Å]", "Ba3": "3 O (1 at 2.74, 1 at 2.81 and 1 at 3.47 Å), 3 N (1 at 2.78, 1 at 2.79 and 1 at 3.01 Å) and 1 Ga at 3.28 Å", "Ba4": "5 N (3 at 2.59 to 2.84 and 2 at 3.29 to 3.34 Å) and 1 O at 3.11 Å [BaN₅O octahedron, uneven bonds, angles 68 to 106°]", "Ga": "3 N (1 at 1.88, 1 at 1.90 and 1 at 1.93 Å) [GaN₃ trigonal plane]", "O": "7 Ba at 2.56 to 3.62 Å", "N1": "1 Ga at 1.93 Å and 6 Ba (4 at 2.78 to 2.92 and 2 at 3.29 to 3.34 Å)", "N2": "1 Ga at 1.90 Å and 6 Ba at 2.68 to 3.45 Å", "N3": "1 Ga at 1.88 Å and 5 Ba at 2.59 to 2.99 Å"}, "lowest_mixture_of_other_formulas": [{"formula": "Ba3GaN3", "space_group": "P6_3/m", "share_of_atoms": 0.778, "formation_energy_eV_per_atom": -0.697, "structure_is_from": "the Materials Project"}, {"formula": "BaO", "space_group": "Fm-3m", "share_of_atoms": 0.222, "formation_energy_eV_per_atom": -2.759, "structure_is_from": "the Materials Project"}], "energy_above_that_mixture_meV_per_atom": 50}, "measured": ["Measured at an unlisted temperature: a = 7.813 Å, b = 25.645 Å and c = 7.916 Å (Hashimoto and Yamane, Acta Crystallographica E, 2014; COD 2239564). The relaxed volume is 3.5% smaller. In the measured cell, the relaxed fractional coordinates put the farthest atom 0.31 Å from its measured place. One Ba atom's 2 nearest O in the measured crystal lie at a mean of 3.03 Å, and in the relaxed one the same atoms lie at a mean of 2.77 Å. Either the calculation or the measurement may be at fault, since published coordinates are often much less sure than the cell.", "Measured: volume 22.03 Å³/atom (293 K, diffraction)."], "structure": {"cell": {"a": 7.876, "b": 24.719, "c": 7.865}, "sites": [["Ba", "8c", 0.0172, 0.0609, 0.1464], ["Ba", "8c", 0.0515, 0.7347, 0.7364], ["Ba", "8c", 0.1408, 0.5625, 0.8359], ["Ba", "8c", 0.1906, 0.149, 0.4661], ["Ga", "8c", 0.2025, 0.1712, 0.0154], ["O", "8c", 0.2613, 0.0266, 0.5219], ["N", "8c", 0.0714, 0.1275, 0.8609], ["N", "8c", 0.1415, 0.6316, 0.1508], ["N", "8c", 0.1874, 0.2471, 0.0094]], "relaxed_in": "r²SCAN", "before_relaxation": {"source": "a measured one from the Crystallography Open Database", "space_group": "Pbca", "cell": {"a": 7.813, "b": 25.645, "c": 7.916}, "sites": [["Ba", "8c", 0.0313, 0.0617, 0.1615], ["Ba", "8c", 0.0438, 0.7351, 0.738], ["Ba", "8c", 0.1331, 0.5709, 0.8261], ["Ba", "8c", 0.2053, 0.1527, 0.4608], ["Ga", "8c", 0.2064, 0.1718, 0.0168], ["O", "8c", 0.2416, 0.0314, 0.4918], ["N", "8c", 0.071, 0.1315, 0.8614], ["N", "8c", 0.137, 0.6319, 0.1492], ["N", "8c", 0.1943, 0.2448, 0.0124]]}}, "notes_on_the_results": {"notes": ["DFT reaches this structure both by itself and after a learned potential has taken the relaxation's first steps. No distortion of lower symmetry was looked for, except any that an order of spins or orbitals brings, so the crystal may be unstable against one.", "Through their 3 O and 3 N, Ba1 and Ba3 each share faces with 3 Ba, edges with 6 Ba and 1 Ga, and corners with 12 Ba (Ba–O/N–Ba 100 to 153°) and 1 Ga. Through its 6 N, Ba2 shares edges with 8 Ba and 2 Ga, and corners with 10 Ba (Ba–N–Ba 100 to 177°) and 2 Ga. Through its 1 O and 5 N, Ba4 shares faces with 4 Ba, edges with 4 Ba, and corners with 10 Ba (Ba–N/O–Ba 128 to 153°) and 5 Ga. Through its 3 N, Ga shares edges with 4 Ba, and corners with 9 Ba.", "The relaxed crystal is itself among the listed phases, one from the Materials Project, and the Materials Project or the COD lists a sample in its space group.", "No moments survive from a start with parallel spins.", "The band gap is direct, at Γ. The valence bands are as high at the zone-boundary point k = (0, 0.5, 0), to within 0.01 eV. Here k is in the reciprocal axes of the conventional cell."]}, "run_times": {"relaxation_and_ground_state": ["The learned potential PET-MAD, first guess at the structure, which DFT may not use (72 atoms): 16 s on 4 vCPUs (AMD EPYC).", "r²SCAN single point, 3 runs (72 atoms): from 81 s (32 k-points) to 2.0 min (9 k-points, spin-polarised) on 4 vCPUs, summing to 5.3 min.", "r²SCAN relaxation, 2 runs (72 atoms, 9 k-points): 97 s (7 steps) and 3.4 min (8 steps) on 4 vCPUs.", "r²SCAN single point with band energies (72 atoms, 9 k-points, bands at 25 k-points): 4 s on one H100 GPU.", "r²SCAN single point with band energies (72 atoms, 9 k-points, bands at 8 k-points): 77 s on 4 vCPUs (Intel Xeon 6975P-C).", "Together these used 48 vCPU-minutes and 4 s of an H100."]}}